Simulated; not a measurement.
{"series": "Ta((CH3)3CN)* → Ta* + (CH3)3CN*, on the clean faces of conductors", "what_changes": "the face", "about": "These values are gathered from the members' own records, and the series may have further members that aren't given here. A pair of members is compared in the methods that have both. The methods disagree on it if two put it in opposite orders, each by more than any stated margin, and it's otherwise too close to tell if one is within that margin. Signs are counted likewise. A percentage is null where the mean size is within the margin. Agreement between methods doesn't show that they're right.", "quantities": [{"quantity": "the reaction's energy, in eV", "methods_and_checks": ["Plane-wave PAW DFT. rev-vdW-DF2 made the structures and vibrations, from starts that learned potentials proposed, and r²SCAN+rVV10, optB88-vdW and RPBE are single points on those structures. optB88-vdW is close kin to rev-vdW-DF2, so their agreement shows little, and RPBE has no dispersion, so it binds large fragments too weakly. A star marks what is adsorbed. Each fragment is alone in its cell on a clean face, where a film that grows is crowded and rough. Energies are electronic, with no zero-point energy unless they say so. Against 9 binding energies of H, O and small molecules on Ru, Rh and Ir, derived from measurements, the mean absolute error was 0.33 eV (29% of the mean size) in rev-vdW-DF2, 0.49 (43%) in r²SCAN+rVV10, 0.33 (29%) in optB88-vdW and 0.29 (25%) in RPBE. In rev-vdW-DF2, all of them were too strong. RPBE's error is mostly that of NH₃ and two alkanes, which it binds too weakly or not at all. In rev-vdW-DF2, 7 differences between them of over 0.2 eV (0.61 on average) were 25% off, and 100% had the right sign. So rev-vdW-DF2 missed our pass mark (0.2 eV and 25%, with differences under 50% off and 85% right in sign). Trends between faces are barely tested. No measured case had a halogen, a precursor or a large ligand, or was on Mo or a compound. In all 26 whole reactions that were checked against tabulated enthalpies (of metal halides, carbonyls and RuO₄), all four methods put the way from the gaseous precursor to the film too far uphill, by a mean 1.6 to 1.9 eV a molecule (47% to 57% of the mean size). Their spread doesn't show this error, and how it's shared among the steps is unknown."], "members": [{"member": "Al₃Ta(110)", "rev-vdW-DF2": 0.73, "r²SCAN+rVV10": 0.84, "optB88-vdW": 0.69, "RPBE": 1.04}, {"member": "TaSi₂(10-12)", "rev-vdW-DF2": 0.68, "r²SCAN+rVV10": 0.88, "optB88-vdW": 0.66, "RPBE": 0.83}, {"member": "ε-TaN(10-11)", "rev-vdW-DF2": 0.24, "r²SCAN+rVV10": 0.33, "optB88-vdW": 0.26, "RPBE": 0.34}]}, {"quantity": "the barrier, as the rise from the reactants to the highest of them, the top and the products, in eV"}]}